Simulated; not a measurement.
{"formula": "Sc2Co3Al", "space_group": "P6_3/mmc", "property": "magnetic moments under pressure", "method": {"name": "r²SCAN, from cells of slightly less and more volume with the shape and atoms relaxed, at 0 K", "program": "dft", "known_error": "In our tests of r²SCAN on three strongly magnetic metals, the net moment's fall with pressure was within 12% of the measured one in two of them, but three times too small in YFe₂, and in 29 crystals whose d ln m/d ln V was 1 or more, another meta-GGA found no magnetic order in half, and typically differed by a factor of two in the rest."}, "notes": ["The remaining notes are on the crystal's structure and ground state.", "r²SCAN can give a metal moments that are too large, or that the real one lacks, and can choose the wrong order."], "values": {"log_moment_slope_with_log_volume": 1.43, "hydrostatic_bulk_modulus_GPa": 120}, "structure": {"cell": {"a": 4.972, "c": 8.207}, "sites": [["Sc", "4f", "1/3", "2/3", 0.0685], ["Co", "6h", 0.8271, 0.6542, 0.25], ["Al", "2a", 0, 0, 0]], "relaxed_in": "r²SCAN", "starting_structure": "a calculated one from the Alexandria database"}, "ground_state": {"method": "r²SCAN", "program": "dft", "energy_above_hull_meV_per_atom": 0, "magnetic_order": "ferromagnetic"}, "notes_on_the_results": {"notes": ["With 2% less and more volume (steps of 0.02 in ln V), and the shape and atoms relaxed, in the same magnetic order, the pressure changes by +2.52 and −2.29 GPa, which is a bulk modulus of 120 GPa. Each 1% of volume changes a by 0.30% and c by 0.40%.", "The integral of the spin density's size, which is 1.05 μB per atom, changes by −2.82% when squeezed and by +2.90% when stretched, so d ln m/d ln V is 1.43. The net moment changes by −0.053 and +0.055 μB per formula unit."]}, "run_times": {"this_property": ["r²SCAN relaxation in a fixed cell, 5 runs (12 atoms, 600 k-points, spin-polarised): from 19 s (2 steps) to 26 s (3 steps) on 16 vCPUs (AMD EPYC), summing to 1.9 min."]}}